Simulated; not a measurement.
{"guest": "B", "face": "C54-TiSi₂(131)", "about": "B in place of Ti, from the face inwards. That bears on whether it gathers at the face of a growing film of TiSi2, or is buried in it. The face was cut from the crystal with a = 4.81, b = 8.27, c = 8.54 Å, with Si and Ti outermost.", "method": "Plane-wave PAW DFT in VASP 6.6.1, with its usual datasets at 450 eV. rev-vdW-DF2 made the structures, from the proposals of the learned potential PET-MAD. RPBE, BEEF-vdW and r²SCAN+rVV10 are single points on those, with all lengths scaled to each one's own lattice. The face is an ideal one, in a small cell with no other defect, and energies are electronic unless they say otherwise. The slab is Ti20Si40, 9.8 Å thick with its lowest 18 atoms held, in a cell of 0.74 nm² by 23.3 Å. Its k-mesh is 3×2 shifted for structures and 4×4 shifted for energies, which are extrapolated from a Gaussian smearing of 0.2 eV, and have a dipole correction. The slab's runs have no spin, and each state was tested for a magnet from one start in rev-vdW-DF2. Against rev-vdW-DF2's, lengths are +0.7% in RPBE, -0.1% in BEEF-vdW, -0.4% in r²SCAN+rVV10. The guest is counted from BH3 less 3/2 H2, in the gas, and the atom that it replaces from solid Ti, which needn't be in equilibrium with this compound.", "search": "One Ti atom was replaced in each of 4 of its planes. At each site, PET-MAD relaxed 32 starts up to 1.5 Å off the site, and DFT the lowest one or two that stayed within 2.4 Å of it and left the other atoms on theirs. Any structure in which whole planes of the film had slid was set aside, even if lower, since these values are for the unfaulted film. The guest may be lower between the atoms, on top of the face, or where a neighbour has filled the site, none of which is sought here, and nor is any barrier.", "known_errors": ["Our check against measurements, mostly quoted ones, had only lone atoms in pure metals, with no halogen and only two on a lattice site. It added the interstitials' zero-point energies. For the deepest H's energy against the enthalpy of solution in the bulk, in 14 cases (H), rev-vdW-DF2 was off by a mean 0.11 eV (24% of their mean size), and by 21% in the changes between them, which met our mark. The first figure is 42% in RPBE, 52% in BEEF-vdW and 23% in r²SCAN+rVV10. For the face's state against the deepest, beside the enthalpy of segregation, in 15 cases (C, S, Si and H), rev-vdW-DF2 was off by a mean 0.29 eV (23% of their mean size), and by 56% in the changes between them, which missed our mark. The first figure is 25% in RPBE, 25% in BEEF-vdW and 30% in r²SCAN+rVV10. Those on a lattice site were off by 0.70 eV (50%) and 0.75 eV (79%), against measurements that we had marked beforehand as weak.", "In random samples, the differences between a case's states and tops moved by a mean 0.01 eV (1% of their mean size) and at most 0.10 eV, in 174 cases, with two more k-points each way in rev-vdW-DF2. Lone atoms' formation energies then moved by a mean 0.01 eV (1% of their mean size) and at most 0.14 eV, in 171 cases. The Bader charges' grid wasn't tested.", "Our DFT code, a second code with its own datasets, differed on the energies between states and tops by a mean 0.02 eV (1% of their mean size) and at most 0.14 eV, in 122 cases, and in r²SCAN+rVV10 by a mean 0.02 eV (1% of their mean size) and at most 0.15 eV, in 122 cases. It didn't repeat the formation energies.", "On lattice sites, a larger slab moved those differences in rev-vdW-DF2 by a mean 0.11 eV (13% of their mean size) and at most 0.53 eV, in 18 cases, and the formation energies by a mean 0.09 eV (5% of their mean size) and at most 0.59 eV, in 20 cases.", "Between the atoms, a larger slab moved those differences in rev-vdW-DF2 by a mean 0.08 eV (4% of their mean size) and at most 0.37 eV, in 9 cases, and the formation energies by a mean 0.05 eV (4% of their mean size) and at most 0.20 eV, in 9 cases.", "With three times the starts, on the same potential, 1 of 119 states and 1 of 15 tops were new or over 0.05 eV lower."], "sites": [{"site_under_the_outermost_atoms_Å": 0.0, "the_guest_lies": "beside or over the vacancy, rather than in it", "formation_energy_eV": {"rev-vdW-DF2": 1.38, "RPBE": 1.69, "BEEF-vdW": 1.65, "r²SCAN+rVV10": 1.67, "range": "0.31 eV, 19% of their mean size", "signs": "agree"}, "energy_over_that_at_4.6_Å_eV": {"rev-vdW-DF2": -2.17, "RPBE": -2.03, "BEEF-vdW": -2.16, "r²SCAN+rVV10": -2.26, "range": "0.23 eV, 11% of their mean size", "signs": "agree"}, "in_rev-vdW-DF2": {"move_off_the_site_Å": 1.09, "height_over_the_clean_face's_outermost_atoms_Å": -0.93, "nearest_neighbours_Å": {"Si": [2.03, 2.1, 2.29], "Ti": [2.36]}, "bader_charge_e": -1.06, "largest_move_of_a_film_atom_Å": 0.3, "it_and_its_neighbours_Å": "B 0.00 0.00 -0.93; Si -1.15 0.14 -2.59; Si 1.03 1.79 -0.56; Si 1.86 0.08 -2.26; Ti -1.58 1.73 -0.64"}}, {"site_under_the_outermost_atoms_Å": 0.6, "the_guest_lies": "beside or over the vacancy, rather than in it", "formation_energy_eV": {"rev-vdW-DF2": 2.54, "RPBE": 2.81, "BEEF-vdW": 2.78, "r²SCAN+rVV10": 2.95, "range": "0.41 eV, 15% of their mean size", "signs": "agree"}, "energy_over_that_at_4.6_Å_eV": {"rev-vdW-DF2": -1.01, "RPBE": -0.91, "BEEF-vdW": -1.03, "r²SCAN+rVV10": -0.99, "range": "0.12 eV, 12% of their mean size", "signs": "agree"}, "in_rev-vdW-DF2": {"move_off_the_site_Å": 1.06, "height_over_the_clean_face's_outermost_atoms_Å": -1.55, "nearest_neighbours_Å": {"Si": [2.05, 2.1, 2.18, 2.24], "Ti": [2.37]}, "bader_charge_e": -1.2, "largest_move_of_a_film_atom_Å": 0.61, "it_and_its_neighbours_Å": "B 0.00 0.00 -1.55; Si -1.27 0.29 -3.13; Si -0.73 1.22 0.00; Si 1.70 0.24 -2.90; Si 0.92 -1.99 -2.01; Ti 0.25 2.22 -2.34"}}, {"site_under_the_outermost_atoms_Å": 2.8, "the_guest_lies": "beside or over the vacancy, rather than in it", "formation_energy_eV": {"rev-vdW-DF2": 2.93, "RPBE": 3.11, "BEEF-vdW": 3.19, "r²SCAN+rVV10": 3.28, "range": "0.35 eV, 11% of their mean size", "signs": "agree"}, "energy_over_that_at_4.6_Å_eV": {"rev-vdW-DF2": -0.63, "RPBE": -0.61, "BEEF-vdW": -0.62, "r²SCAN+rVV10": -0.66, "range": "0.05 eV, 8% of their mean size", "signs": "agree"}, "in_rev-vdW-DF2": {"move_off_the_site_Å": 2.1, "height_over_the_clean_face's_outermost_atoms_Å": -1.22, "nearest_neighbours_Å": {"Si": [2.07, 2.15, 2.16, 2.23], "Ti": [2.47]}, "bader_charge_e": -1.18, "largest_move_of_a_film_atom_Å": 1.44, "it_and_its_neighbours_Å": "B 0.00 0.00 -1.22; Si -0.52 0.12 0.78; Si 0.62 -1.70 -2.39; Si -1.41 0.39 -2.81; Si 2.23 -0.16 -1.10; Ti 1.18 1.84 -0.07"}}, {"site_under_the_outermost_atoms_Å": 4.6, "the_guest_lies": "beside or over the vacancy, rather than in it", "formation_energy_eV": {"rev-vdW-DF2": 3.55, "RPBE": 3.72, "BEEF-vdW": 3.81, "r²SCAN+rVV10": 3.94, "range": "0.39 eV, 10% of their mean size", "signs": "agree"}, "in_rev-vdW-DF2": {"move_off_the_site_Å": 1.36, "height_over_the_clean_face's_outermost_atoms_Å": -3.44, "nearest_neighbours_Å": {"Si": [2.03, 2.25, 2.34, 2.34, 2.47]}, "bader_charge_e": -0.93, "largest_move_of_a_film_atom_Å": 0.55, "it_and_its_neighbours_Å": "B 0.00 0.00 -3.44; Si 1.06 -0.48 -1.78; Si -1.23 1.84 -3.07; Si -1.99 -0.41 -2.28; Si 0.59 -1.56 -5.09; Si 2.18 0.31 -4.54"}}], "doubts": ["Some of these results are doubtful; see the notes after them."], "notes_on_the_results": {"doubts": ["The state at 0.0 Å isn't the lowest that was found. A structure with the guest over 2.4 Å from the site lies 0.33 eV lower, in rev-vdW-DF2 on the structures' mesh, and such structures weren't sought for themselves.", "The state at 0.6 Å isn't the lowest that was found. A structure with one of the film's atoms moved by over 1.5 Å lies 1.07 eV lower, in rev-vdW-DF2 on the structures' mesh, and such structures weren't sought for themselves.", "The state at 2.8 Å has one of the film's atoms 1.4 Å off its site, so its energy includes that rearrangement.", "The state at 2.8 Å isn't the lowest that was found. A structure with the guest over 2.4 Å from the site lies 0.32 eV lower, in rev-vdW-DF2 on the structures' mesh, and such structures weren't sought for themselves.", "The state at 4.6 Å isn't the lowest that was found. A structure with the guest over 2.4 Å from the site lies 0.64 eV lower, in rev-vdW-DF2 on the structures' mesh, and such structures weren't sought for themselves."]}, "run_times": ["rev-vdW-DF2 single points on a crystal at several volumes in VASP, 2 runs (2 to 6 atoms): 539 to 784 s each on 16 vCPUs (AMD EPYC).", "RPBE single points on a crystal at several volumes in VASP, 2 runs (2 to 6 atoms): 63 to 281 s each on 16 vCPUs (AMD EPYC).", "BEEF-vdW single points on a crystal at several volumes in VASP, 2 runs (2 to 6 atoms): 542 to 917 s each on 16 vCPUs (AMD EPYC).", "r²SCAN+rVV10 single points on a crystal at several volumes in VASP, 2 runs (2 to 6 atoms): 160 to 1,004 s each on 16 vCPUs (AMD EPYC).", "a search with the learned potential PET-MAD, 5 runs (60 atoms): 58 to 108 s each on 16 vCPUs (AMD EPYC).", "rev-vdW-DF2 relaxation of a slab in VASP, with the learned potential PET-MAD choosing the steps, 15 runs (60 atoms): 777 to 1,685 s each on 16 vCPUs (AMD EPYC, Intel Xeon).", "rev-vdW-DF2 single point on a slab in VASP, with Bader's charges by critic2, 8 runs (60 atoms): 597 to 3,287 s each on 16 vCPUs (AMD EPYC, Intel Xeon).", "RPBE, BEEF-vdW and r²SCAN+rVV10 single points on a slab in VASP, 5 runs (60 atoms): 2,307 to 4,104 s each on 16 vCPUs (AMD EPYC).", "rev-vdW-DF2 test for spin in VASP, 5 runs (60 atoms): 994 to 1,873 s each on 16 vCPUs (AMD EPYC, Intel Xeon).", "rev-vdW-DF2 relaxation of a molecule, and its single points in four functionals, in VASP, 2 runs (2 to 4 atoms): 132 to 462 s each on 16 vCPUs (AMD EPYC)."]}